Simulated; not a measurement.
{"formula": "SrPtS3", "space_group": "Pnma", "property": "band gap", "method": {"name": "HSE06, without phonons or spin–orbit coupling, but for the values that name the coupling", "program": "dft", "known_error": "In our tests on nine compounds of Pd, Pt or Ir without moments, none an oxide, fluoride or chloride, HSE06 missed the measured gap by 0.3 eV on average, either way."}, "notes": ["HSE06's band edges were sought on its k-mesh, at points where the ground state's bands lie at or near their edges, and where its own levels pointed to a narrower gap. So a place that symmetry doesn't fix is usually taken from those bands, and is only rough.", "The change that spin–orbit coupling makes to the gap is from HSE06 made self-consistent with it.", "Coordinates of k are in the reciprocal axes of the conventional cell."], "structure": {"cell": {"a": 7.914, "b": 3.758, "c": 13.921}, "sites": [["Sr", "4c", 0.0879, 0.25, 0.1757], ["Pt", "4c", 0.3329, 0.25, 0.9477], ["S", "4c", 0.2003, 0.25, 0.793], ["S", "4c", 0.3399, 0.25, 0.4969], ["S", "4c", 0.4893, 0.25, 0.0949]], "relaxed_in": "r²SCAN", "starting_structure": "a calculated one from the Open Quantum Materials Database"}, "values": {"band_gap_eV": 1.34, "gap_type": "indirect", "valence_top_at": "Γ", "conduction_bottom_at": "near k = (0.3, 0.29, 0.24)", "least_direct_gap_eV": 1.81, "least_direct_gap_at": "near k = (0, 0.09, 0)", "band_gap_with_spin_orbit_eV": 1.38, "least_direct_gap_with_spin_orbit_eV": 1.85}, "ground_state": {"method": "r²SCAN", "program": "dft", "energy_above_hull_meV_per_atom": 47, "band_gap_eV": 0.89, "band_gap_with_spin_orbit_eV": 0.91, "magnetic_order": "none"}, "run_times": {"this_property": ["HSE06 single point with band energies (20 atoms, 42 k-points, bands at 9 k-points): 24 s on 32 vCPUs (AMD EPYC).", "HSE06 single point with band energies (20 atoms, 18 k-points, bands at 3 k-points): 28 s on 16 vCPUs (AMD EPYC).", "HSE06 single point (20 atoms, 42 k-points): 16 s on 32 vCPUs (AMD EPYC).", "HSE06+SOC single point with band energies (20 atoms, 18 k-points, bands at 3 k-points): 2.7 min on 32 vCPUs (AMD EPYC).", "Together these used 1.9 vCPU-hours."]}}